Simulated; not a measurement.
{"formula": "RbSrScF6", "space_group": "Imma", "property": "orbital make-up of the electronic states", "method": {"name": "r²SCAN, with Löwdin's projections of the states", "program": "our DFT code", "known_error": "In our tests on 61 crystals, our DFT code and VASP agreed within 0.05 eV on a centre and 1 point on a share nine times in ten, but another choice of orbitals often changes a share by 10 to 60% of itself, and typically moves a centre by 0.1 eV, or by 0.3 for an early metal's d and 0.7 for a metal's p."}, "notes": ["Our DFT code projects the states on free atoms' orbitals, made orthogonal by Löwdin's method, and our own script averages over energy, so counts and shares are approximate.", "A shell's centre is the mean energy of the middle 80% of its filled states, over all its element's atoms, and its marks are the means around their 10% and 90% points. Its count includes its share of the bonds, so a formally empty shell has one too.", "What a shell has below the lowest energy that is counted, as in the 2s bands of N, O and F, is left out, so its count can be short.", "Energies are from the valence-band top, and states are counted down to −12 eV, or −17 for Rb 4p. A shell may have gaps between its marks, so its centre is a mean and needn't be a level. Weight in a distant band can pull a mark far out, and the centre too.", "The shares of the highest filled and the lowest empty state are means over any states that are degenerate with them. Those within 0.3 eV can differ, since a flatter band nearby can outweigh that state.", "The rest of the states lies in shells that aren't named, such as most elements' outer s, or in no orbital, as between the atoms. Most metals' empty p shells aren't projected on, so their neighbours' counts and shares take in part of that weight.", "The empty d shell of Sr is projected on for the shares, and not for the counts.", "The d shells of Sr and Sc are wide enough to take in part of the neighbours' states, so their weight in the filled states can be too high.", "These states are calculated without spin–orbit coupling, which would split Rb 4p.", "The remaining notes are on the crystal's structure and ground state.", "The gap of a halide in r²SCAN is typically 25 to 35% too narrow, by our tests."], "values": {"filled_shells": {"Rb 4p": {"electrons_per_atom": 6.0, "centre_eV": -6.74, "lower_mark_eV": -6.8, "upper_mark_eV": -6.7}, "Sc 3d": {"electrons_per_atom": 1.0, "centre_eV": -2.27, "lower_mark_eV": -3.8, "upper_mark_eV": -1.1}, "F 2p": {"electrons_per_atom": 5.7, "centre_eV": -1.28, "lower_mark_eV": -3.2, "upper_mark_eV": -0.3}}, "shares_within_0.3_eV_of_the_valence_band_top_percent": {"F 2p": 96, "Sr 4d": 1, "the rest": 2}, "shares_within_0.3_eV_of_the_conduction_band_bottom_percent": {"Sc 3d": 87, "F 2p": 8, "the rest": 5}, "shares_of_the_highest_filled_state_percent": {"F 2p": 96, "the rest": 4}, "shares_of_the_lowest_empty_state_percent": {"Sc 3d": 65, "F 2p": 6, "the rest": 29}}, "structure": {"cell": {"a": 7.651, "b": 7.917, "c": 10.476}, "sites": [["Rb", "4e", 0, 0.25, 0.5973], ["Sr", "4a", 0, 0, 0], ["Sc", "4c", 0.25, 0.25, 0.25], ["F", "4e", 0, 0.25, 0.1794], ["F", "4e", 0, 0.25, 0.8778], ["F", "16j", 0.216, 0.0729, 0.382]], "relaxed_in": "r²SCAN", "starting_structure": "a calculated one from the Alexandria database"}, "ground_state": {"method": "r²SCAN", "program": "our DFT code", "energy_above_hull_meV_per_atom": 69, "magnetic_order": "none"}, "notes_on_the_results": {"notes": ["The highest energy at which Rb 4p holds most of the states is −6.64 eV, and the next band begins 2.25 eV above that."]}, "run_times": {"this_property": ["Our DFT code, r²SCAN single point with density of states, 2 runs (18 atoms, 5×5×5 k-mesh, 10×10×10 k-mesh for the density of states): 34 to 49 s each on 16 vCPUs (Intel Xeon).", "Of these, the runs added for the analysis of the shells (methods run: r²SCAN) used 13 vCPU-minutes.", "Of these, the runs added for the analysis of the band edges (methods run: r²SCAN) used 9.1 vCPU-minutes.", "A calculation may also rest on runs that weren't added for it."]}}